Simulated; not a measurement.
{"formula": "C6H4CdNO5P", "space_group": "P2_1/c", "property": "band gap", "method": {"name": "HSE06, without phonons or spin–orbit coupling, but for the values that name the coupling", "program": "dft", "known_error": "In our tests on 150 semiconductors to which it gave 1 to 4 eV, HSE06 missed the measured gap by 0.3 eV on average, and was up to about 1 eV too narrow in ionic ones."}, "structure": {"cell": {"a": 9.277, "b": 8.74, "c": 9.828, "beta": 102.84}, "sites": [["N", "4e", 0.1895, 0.2374, 0.4534], ["H", "4e", 0.2351, 0.5482, 0.1753], ["H", "4e", 0.2737, 0.0756, 0.0715], ["H", "4e", 0.3704, -0.0086, 0.2883], ["H", "4e", 0.4682, 0.6154, 0.4626], ["Cd", "4e", 0.045, 0.7091, 0.5197], ["C", "4e", 0.2132, 0.1179, 0.3759], ["C", "4e", 0.3012, 0.17, 0.0106], ["C", "4e", 0.3533, 0.0889, 0.3511], ["C", "4e", 0.3813, 0.678, 0.1232], ["C", "4e", 0.4423, 0.1909, 0.9902], ["C", "4e", 0.4681, 0.1885, 0.4061], ["P", "4e", 0.0555, 0.5034, 0.7982], ["O", "4e", 0.0407, 0.0143, 0.1404], ["O", "4e", 0.0752, 0.5598, 0.1493], ["O", "4e", 0.0984, 0.6661, 0.8418], ["O", "4e", 0.2997, 0.7091, 0.6011], ["O", "4e", 0.3471, 0.5477, 0.1719]], "relaxed_in": "r²SCAN+rVV10", "starting_structure": "a measured one from the Crystallography Open Database"}, "values": {"band_gap_eV": 3.9, "gap_type": "direct", "valence_top_at": "Γ", "conduction_bottom_at": "Γ", "least_direct_gap_eV": 3.9, "band_gap_with_spin_orbit_eV": 3.9}, "ground_state": {"method": "r²SCAN+rVV10", "program": "dft", "energy_above_hull_meV_per_atom": 209, "band_gap_eV": 2.76, "magnetic_order": "none"}, "notes_on_the_results": {"notes": ["Spin–orbit coupling doesn't change the gap in r²SCAN on this structure, and so is taken not to change HSE06's."]}, "run_times": {"this_property": ["HSE06 single point with band energies (72 atoms, 18 k-points, bands at 6 k-points): 44 s on 32 vCPUs (AMD EPYC).", "r²SCAN single point, 2 runs (72 atoms): 11 s (18 k-points) and 25 s (60 k-points) on 16 vCPUs.", "r²SCAN single point with band energies, 2 runs (72 atoms, 18 k-points): 16 s (bands at 12 k-points) and 30 s (bands at 46 k-points) on 16 vCPUs (AMD EPYC).", "r²SCAN+SOC single point with band energies (72 atoms, 18 k-points, with a search for the band edges over many further k-points): 46 s on 16 vCPUs (AMD EPYC).", "Together these used 58 vCPU-minutes.", "Of these, the runs added for a study of the band edges with spin–orbit coupling (methods run: r²SCAN, r²SCAN+SOC) used 34 vCPU-minutes.", "A calculation may also rest on runs that weren't added for it."]}}